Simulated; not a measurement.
{"material": "amorphous Zr₀.₉Si₀.₁O₁.₇₁N₀.₁₉ on monolayer WS₂", "family": "amorphous insulators on monolayer channels", "design": {"channel": "WS2", "host": "Zr", "guest": "Si", "share": 0.1, "nitrogen": 0.1}, "what": "one periodic stack of amorphous Zr₀.₉Si₀.₁O₁.₇₁N₀.₁₉ and monolayer WS₂, with two interfaces", "formula": "W12Zr35H8N8O70S24Si4", "method": "A stack is periodic, with one perfect trigonal prismatic sheet of 12 formula units between the two faces of a film of the insulator. The film was melted and quenched alone by the learned potential PET-MAD, with every mass set to 25 u, and four hydrogens on each face, which extra anions balance (two H₂O in an oxide). Restraints kept it within 21 Å, the anions apart, and each hydrogen on an anion near its face. That potential, with D3's dispersion, laid the sheet on the film and set the stack's height. Then r²SCAN+rVV10 relaxed its atoms for up to about eight steps at Γ, and r²SCAN at one other k-point lined up the sheet and the film's middle by the potentials at their atoms. The insulator's edges are medians over 6 cells of the glass alone, which PET-MAD quenched and r²SCAN relaxed. They are from PBE0 with 1/ε∞ of exact exchange, in one snapshot of PET-MAD's zero-point and 300 K vibrations. The sheet is cut from the 2H crystal, as r²SCAN+rVV10 relaxes that. Its edges are the free sheet's in HSE06, each moved as spin–orbit coupling moves r²SCAN's. The code is our DFT code, but for the crystal, the spin–orbit shifts and the glass's ε∞, which are VASP's.", "check_against_measurements": {"summary": "This method failed its check, against 20 barriers for holes by photoemission on MoS₂ and WS₂ of one or more layers. A change of insulator was 1.31 eV off (root mean square), where 0.5 was allowed and predicting no change gives 1.28. The values were 1.0 eV off, and the worst, one each of TiO₂ and ZnO, 2.5 eV. Three changes of channel on silica were 0.95 eV off, against 0.57. Six conduction edges by internal photoemission were from 0.4 eV too low to 1.4 eV too high. These figures are from before hydrogen was tethered to the anions in the melt. The channel's gap, which the barrier for electrons subtracts, is unchecked, as are the density, the permittivity and the bonds.", "properties": {}}, "caveats": ["The barriers rest on the dipoles of the film's faces, which the potential and the assumed amount of hydrogen set, and the standard errors leave that out. The potential feels no long-range field, and nothing keeps a film unpolarised. So a stack's barriers are for the film's middle, between faces whose own can differ by 2 eV. An insulator that is grown on a sheet may meet it quite differently, and its screening of the sheet's gap isn't included.", "A stack has a gap if r²SCAN gives it over 0.3 eV at its one k-point. The others are averaged in, and the mean is unsound if they are the majority.", "By our own rule, a cell is partly crystallised if its cations' strongest Bragg peak is over half a perfect crystal's. Glassy ones have 0.15 to 0.4 of it, and some lie between.", "The hybrid's gaps of these glasses can miss those of real films by about 2 eV either way. Silica's is 9.9 eV against a measured 8.9 (Afanas'ev and Stesmans, 2000).", "The quick quench leaves defects in some films, such as molecules of water, or silicon with under four anions."], "against_photoemission": "This very pair wasn't compared. In the check's ZrO₂ on monolayer WS₂, the barrier for holes is 0.57 eV below one group's measured value. Nitrogen moves the valence edge, and this design may miss by another amount.", "this_stack": {"electron_barrier_ev": 1.467, "hole_barrier_ev": 1.594, "r2scan_gap_at_one_k_point_ev": 2.468}, "mean_of_all_stacks": {"electron_barrier_ev": 1.427, "hole_barrier_ev": 1.63, "percent_with_a_gap": 100.0}, "partly_crystallised": false, "strongest_bragg_peak_of_the_cations": 0.41, "closest_pair_across_without_hydrogen": {"atoms": "S–O", "angstrom": 2.91}, "hydrogens_on_no_anion": 0, "oxygens_with_two_or_more_hydrogens": 0, "silicons_with_under_four_anions": 0, "quench_ps": 13.8, "structure_from_learned_potential": {"lattice_angstrom": [[10.97, 0.0, 0.0], [-5.485, 9.5, 0.0], [0.0, 0.0, 26.016]], "sites_fractional": [["W", 0.1603, 0.6673, 0.0609], ["S", 0.8265, 0.3338, 0.0012], ["S", 0.826, 0.3352, 0.1209], ["W", 0.3253, 0.9993, 0.0603], ["S", 0.9936, 0.6672, 0.0005], ["S", 0.993, 0.6677, 0.1206], ["W", 0.16, 0.1674, 0.061], ["S", 0.8265, 0.8351, 0.0007], ["S", 0.8266, 0.8336, 0.1209], ["W", 0.3266, 0.5008, 0.0613], ["S", 0.9927, 0.1673, 0.0012], ["S", 0.9936, 0.1678, 0.1212], ["W", 0.4927, 0.8332, 0.0613], ["S", 0.1602, 0.5004, 0.0011], ["S", 0.16, 0.5014, 0.1213], ["W", 0.493, 0.3342, 0.0607], ["S", 0.1597, 0.0012, 0.0004], ["S", 0.1598, 0.0004, 0.1206], ["W", 0.6599, 0.668, 0.0605], ["S", 0.3268, 0.3344, 0.001], ["S", 0.3275, 0.3341, 0.1211], ["W", 0.8274, 0.0007, 0.0615], ["S", 0.4925, 0.6674, 0.0009], ["S", 0.4938, 0.6677, 0.1212], ["W", 0.6598, 0.1677, 0.0613], ["S", 0.3276, 0.8334, 0.0006], ["S", 0.3265, 0.8342, 0.121], ["W", 0.8267, 0.5013, 0.0606], ["S", 0.4935, 0.1675, 0.0009], ["S", 0.4911, 0.1655, 0.1196], ["W", 0.9932, 0.8342, 0.0605], ["S", 0.6598, 0.5004, 0.0004], ["S", 0.6604, 0.5023, 0.12], ["W", 0.9936, 0.3343, 0.0612], ["S", 0.6605, 0.0013, 0.0027], ["S", 0.6598, 0.0011, 0.1214], ["O", 0.1656, 0.5488, 0.872], ["O", 0.9166, 0.842, 0.5589], ["O", 0.2526, 0.4525, 0.5725], ["O", 0.5831, 0.8806, 0.3457], ["N", 0.2552, 0.5162, 0.3186], ["Zr", 0.2396, 0.7276, 0.5211], ["Zr", 0.7987, 0.6415, 0.3778], ["O", 0.5171, 0.4528, 0.8427], ["O", 0.8754, 0.2813, 0.4925], ["O", 0.7896, 0.4639, 0.4088], ["O", 0.148, 0.3331, 0.48], ["N", 0.5397, 0.1496, 0.5023], ["O", 0.577, 0.7125, 0.6373], ["Zr", 0.0305, 0.1425, 0.6626], ["O", 0.4408, 0.184, 0.7249], ["Zr", 0.6836, 0.0916, 0.4811], ["O", 0.0335, 0.0568, 0.7323], ["Zr", 0.7343, 0.3084, 0.3486], ["Zr", 0.3553, 0.4245, 0.5084], ["Zr", 0.0751, 0.6853, 0.7372], ["O", 0.6723, 0.0969, 0.57], ["O", 0.3999, 0.3339, 0.4423], ["N", 0.2949, 0.8049, 0.3737], ["N", 0.8695, 0.2797, 0.3012], ["O", 0.6025, 0.9597, 0.7875], ["Zr", 0.9894, 0.4481, 0.8346], ["O", 0.3099, 0.8124, 0.7541], ["O", 0.8785, 0.6413, 0.7655], ["Zr", 0.3527, 0.1325, 0.4809], ["O", 0.8796, 0.788, 0.6891], ["O", 0.1055, 0.6697, 0.4503], ["Zr", 0.5747, 0.4362, 0.2685], ["O", 0.3597, 0.0636, 0.4054], ["Si", 0.5955, 0.3218, 0.7299], ["O", 0.4363, 0.566, 0.7182], ["O", 0.6322, 0.3252, 0.5799], ["Zr", 0.6121, 0.8979, 0.6042], ["O", 0.4243, 0.7705, 0.2523], ["Zr", 0.486, 0.6877, 0.3066], ["N", 0.8456, 0.4897, 0.8691], ["O", 0.7379, 0.4922, 0.3155], ["Zr", 0.4643, 0.7696, 0.729], ["N", 0.7094, 0.3677, 0.6792], ["O", 0.9905, 0.7889, 0.3752], ["O", 0.2638, 0.9081, 0.4908], ["O", 0.5865, 0.4654, 0.7465], ["O", 0.7664, 0.7257, 0.8319], ["O", 0.5277, 0.9245, 0.6711], ["N", 0.0243, 0.4853, 0.7571], ["Zr", 0.7428, 0.6666, 0.5236], ["O", 0.3102, 0.6678, 0.6671], ["O", 0.4162, 0.8106, 0.5719], ["Zr", 0.3097, 0.9977, 0.7612], ["O", 0.4287, 0.0613, 0.6042], ["Zr", 0.3981, 0.4673, 0.7903], ["O", 0.8244, 0.0122, 0.433], ["Zr", 0.2481, 0.6212, 0.4041], ["O", 0.1945, 0.3223, 0.7992], ["Si", 0.8778, 0.9685, 0.5616], ["O", 0.0799, 0.0115, 0.6285], ["O", 0.679, 0.7861, 0.7422], ["O", 0.8746, 0.9864, 0.8132], ["Zr", 0.3254, 0.8664, 0.6356], ["Zr", 0.7196, 0.5258, 0.8204], ["Zr", 0.9169, 0.3901, 0.6859], ["O", 0.9797, 0.1151, 0.5334], ["O", 0.9773, 0.3123, 0.6234], ["O", 0.3249, 0.2455, 0.5352], ["Zr", 0.6544, 0.83, 0.8287], ["Zr", 0.6659, 0.6427, 0.6878], ["Zr", 0.9241, 0.4782, 0.4669], ["O", 0.3183, 0.628, 0.4778], ["O", 0.9148, 0.2087, 0.7158], ["O", 0.4222, 0.3345, 0.3169], ["Si", 0.5606, 0.1578, 0.5671], ["O", 0.59, 0.3231, 0.2139], ["Zr", 0.3405, 0.3747, 0.3757], ["Zr", 0.173, 0.8684, 0.4153], ["O", 0.547, 0.5948, 0.2544], ["O", 0.1569, 0.7791, 0.5872], ["O", 0.872, 0.2357, 0.8286], ["Zr", 0.0401, 0.3404, 0.549], ["N", 0.1269, 0.2357, 0.376], ["O", 0.4297, 0.5948, 0.3904], ["O", 0.6804, 0.7157, 0.3475], ["O", 0.8357, 0.9987, 0.6191], ["O", 0.6237, 0.8825, 0.8958], ["O", 0.4511, 0.6684, 0.8075], ["O", 0.6832, 0.168, 0.4083], ["O", 0.6767, 0.3114, 0.7824], ["Zr", 0.6343, 0.1336, 0.8258], ["O", 0.543, 0.5634, 0.5358], ["O", 0.6392, 0.1446, 0.9012], ["Zr", 0.6559, 0.8265, 0.4111], ["O", 0.1071, 0.8794, 0.7829], ["Zr", 0.0363, 0.1373, 0.4468], ["O", 0.1819, 0.8727, 0.684], ["O", 0.0596, 0.5263, 0.5332], ["Zr", 0.0552, 0.3468, 0.3381], ["O", 0.5598, 0.1583, 0.3213], ["O", 0.7197, 0.8841, 0.5344], ["Si", 0.6569, 0.4288, 0.6267], ["Zr", 0.9113, 0.8521, 0.7674], ["Zr", 0.4913, 0.9985, 0.3736], ["O", 0.5218, 0.4464, 0.6449], ["O", 0.0324, 0.4488, 0.3958], ["O", 0.2111, 0.3244, 0.6701], ["O", 0.5429, 0.9078, 0.4438], ["O", 0.9971, 0.601, 0.6685], ["O", 0.7688, 0.5981, 0.6138], ["Zr", 0.0067, 0.8031, 0.6277], ["Zr", 0.992, 0.1819, 0.782], ["O", 0.427, 0.0651, 0.8209], ["O", 0.8272, 0.554, 0.5079], ["Zr", 0.3524, 0.5066, 0.6426], ["O", 0.7361, 0.7063, 0.4458], ["O", 0.1286, 0.0271, 0.4527], ["H", 0.8156, 0.2126, 0.272], ["H", 0.5601, 0.2264, 0.2068], ["H", 0.2265, 0.5403, 0.2839], ["H", 0.4241, 0.758, 0.2157], ["H", 0.265, 0.6109, 0.8749], ["H", 0.7131, 0.2203, 0.9206], ["H", 0.6233, 0.9546, 0.917], ["H", 0.8661, 0.5297, 0.9054]]}, "structure_after_r2scan": {"lattice_angstrom": [[10.97, 0.0, 0.0], [-5.485, 9.5, 0.0], [0.0, 0.0, 26.016]], "sites_fractional": [["W", 0.1412, 0.6739, 0.0575], ["S", 0.8083, 0.3414, 0.9981], ["S", 0.8074, 0.341, 0.1185], ["W", 0.3074, 0.0071, 0.0567], ["S", 0.9742, 0.6738, 0.9973], ["S", 0.9749, 0.675, 0.1179], ["W", 0.1412, 0.1743, 0.0574], ["S", 0.8075, 0.8416, 0.9969], ["S", 0.8077, 0.8404, 0.1179], ["W", 0.3077, 0.5075, 0.0575], ["S", 0.974, 0.1747, 0.9974], ["S", 0.9751, 0.1742, 0.1182], ["W", 0.4738, 0.8402, 0.0576], ["S", 0.1403, 0.5067, 0.9974], ["S", 0.1418, 0.5082, 0.1182], ["W", 0.4741, 0.3404, 0.0574], ["S", 0.1405, 0.0077, 0.9967], ["S", 0.1413, 0.0074, 0.1174], ["W", 0.6411, 0.6747, 0.0573], ["S", 0.3078, 0.341, 0.997], ["S", 0.3078, 0.3407, 0.1178], ["W", 0.8082, 0.0076, 0.058], ["S", 0.4741, 0.6741, 0.9969], ["S", 0.4744, 0.674, 0.1178], ["W", 0.6405, 0.1748, 0.0579], ["S", 0.3076, 0.8398, 0.9967], ["S", 0.3074, 0.8411, 0.1176], ["W", 0.8078, 0.5077, 0.058], ["S", 0.4747, 0.1745, 0.9968], ["S", 0.4719, 0.1722, 0.1172], ["W", 0.9741, 0.841, 0.0573], ["S", 0.6414, 0.5074, 0.9971], ["S", 0.6405, 0.5084, 0.1175], ["W", 0.9745, 0.3411, 0.0582], ["S", 0.6414, 0.0083, 0.9985], ["S", 0.6405, 0.0072, 0.1181], ["O", 0.188, 0.559, 0.8691], ["O", 0.9249, 0.8347, 0.5597], ["O", 0.2536, 0.4447, 0.5749], ["O", 0.589, 0.8817, 0.3477], ["N", 0.2573, 0.5159, 0.3199], ["Zr", 0.2444, 0.7236, 0.5221], ["Zr", 0.7972, 0.6358, 0.3797], ["O", 0.5256, 0.4516, 0.8458], ["O", 0.8776, 0.2796, 0.4931], ["O", 0.7848, 0.4568, 0.4103], ["O", 0.1491, 0.3281, 0.4824], ["N", 0.5432, 0.1491, 0.5032], ["O", 0.5889, 0.7093, 0.6435], ["Zr", 0.0371, 0.1373, 0.6638], ["O", 0.4468, 0.17, 0.7281], ["Zr", 0.6872, 0.0905, 0.4807], ["O", 0.0415, 0.0517, 0.7338], ["Zr", 0.7348, 0.306, 0.3485], ["Zr", 0.3574, 0.4234, 0.5103], ["Zr", 0.0743, 0.6762, 0.7376], ["O", 0.6725, 0.0826, 0.568], ["O", 0.4053, 0.3366, 0.4436], ["N", 0.2974, 0.8017, 0.3755], ["N", 0.868, 0.2707, 0.3022], ["O", 0.6089, 0.9448, 0.7818], ["Zr", 0.0045, 0.4446, 0.8365], ["O", 0.3155, 0.8003, 0.752], ["O", 0.868, 0.6323, 0.7621], ["Zr", 0.3565, 0.1314, 0.4821], ["O", 0.8876, 0.7884, 0.6888], ["O", 0.109, 0.666, 0.4514], ["Zr", 0.5873, 0.4516, 0.268], ["O", 0.3625, 0.0614, 0.4064], ["Si", 0.6002, 0.3092, 0.7342], ["O", 0.4438, 0.5594, 0.7209], ["O", 0.644, 0.3153, 0.5834], ["Zr", 0.6169, 0.8855, 0.6043], ["O", 0.4142, 0.7738, 0.2588], ["Zr", 0.4877, 0.6894, 0.3079], ["N", 0.8685, 0.5003, 0.8686], ["O", 0.7485, 0.495, 0.315], ["Zr", 0.4773, 0.7665, 0.7285], ["N", 0.7139, 0.3613, 0.6832], ["O", 0.9894, 0.7823, 0.3793], ["O", 0.2662, 0.9051, 0.4921], ["O", 0.5846, 0.4495, 0.7503], ["O", 0.7732, 0.7216, 0.8359], ["O", 0.5358, 0.9193, 0.6704], ["N", 0.0266, 0.48, 0.7591], ["Zr", 0.7413, 0.6624, 0.5256], ["O", 0.3208, 0.6607, 0.6663], ["O", 0.4209, 0.8011, 0.5722], ["Zr", 0.3162, 0.9841, 0.7639], ["O", 0.4327, 0.0519, 0.6047], ["Zr", 0.4044, 0.462, 0.7929], ["O", 0.8262, 0.009, 0.4347], ["Zr", 0.2483, 0.6169, 0.4049], ["O", 0.1991, 0.3206, 0.8022], ["Si", 0.8861, 0.9616, 0.563], ["O", 0.0855, 0.0078, 0.6281], ["O", 0.6894, 0.7724, 0.7471], ["O", 0.8807, 0.9802, 0.8142], ["Zr", 0.332, 0.8576, 0.6373], ["Zr", 0.7255, 0.5207, 0.8223], ["Zr", 0.92, 0.3798, 0.6872], ["O", 0.9805, 0.1078, 0.5333], ["O", 0.979, 0.3023, 0.6246], ["O", 0.3292, 0.2439, 0.5362], ["Zr", 0.6621, 0.8259, 0.8277], ["Zr", 0.6767, 0.63, 0.6915], ["Zr", 0.9253, 0.4764, 0.4677], ["O", 0.3209, 0.6198, 0.4787], ["O", 0.921, 0.2025, 0.7176], ["O", 0.4425, 0.3497, 0.3192], ["Si", 0.5646, 0.1487, 0.5678], ["O", 0.5842, 0.3277, 0.2127], ["Zr", 0.3485, 0.3779, 0.3769], ["Zr", 0.1752, 0.8658, 0.4174], ["O", 0.5549, 0.6069, 0.2542], ["O", 0.1633, 0.7721, 0.5883], ["O", 0.8818, 0.231, 0.8305], ["Zr", 0.0415, 0.3357, 0.5498], ["N", 0.1341, 0.2403, 0.3774], ["O", 0.4342, 0.5966, 0.3907], ["O", 0.6826, 0.7129, 0.3485], ["O", 0.8411, 0.9932, 0.6196], ["O", 0.6417, 0.9517, 0.881], ["O", 0.4589, 0.664, 0.8111], ["O", 0.6831, 0.1651, 0.4085], ["O", 0.6811, 0.2996, 0.7866], ["Zr", 0.6404, 0.1179, 0.8311], ["O", 0.5426, 0.5565, 0.5423], ["O", 0.6522, 0.2018, 0.8992], ["Zr", 0.6554, 0.8218, 0.4127], ["O", 0.1098, 0.8647, 0.7837], ["Zr", 0.0384, 0.1344, 0.4474], ["O", 0.1855, 0.8639, 0.6842], ["O", 0.0629, 0.5217, 0.5337], ["Zr", 0.0565, 0.3439, 0.3382], ["O", 0.5616, 0.1539, 0.321], ["O", 0.7259, 0.868, 0.5366], ["Si", 0.6625, 0.419, 0.6294], ["Zr", 0.9176, 0.8479, 0.7677], ["Zr", 0.493, 0.9963, 0.374], ["O", 0.528, 0.4377, 0.6476], ["O", 0.0304, 0.4445, 0.3958], ["O", 0.2155, 0.3202, 0.6726], ["O", 0.5447, 0.9044, 0.4459], ["O", 0.0015, 0.5902, 0.6693], ["O", 0.7741, 0.5888, 0.617], ["Zr", 0.0133, 0.798, 0.628], ["Zr", 0.9991, 0.1764, 0.7837], ["O", 0.4326, 0.042, 0.8235], ["O", 0.8307, 0.5541, 0.5089], ["Zr", 0.3611, 0.4995, 0.6442], ["O", 0.7286, 0.6964, 0.4478], ["O", 0.1323, 0.0264, 0.4526], ["H", 0.8108, 0.1922, 0.2767], ["H", 0.565, 0.2331, 0.2184], ["H", 0.2239, 0.5394, 0.2859], ["H", 0.4426, 0.8161, 0.2253], ["H", 0.2853, 0.6155, 0.859], ["H", 0.7195, 0.3025, 0.9006], ["H", 0.6613, 0.981, 0.9167], ["H", 0.9106, 0.5711, 0.898]]}, "definitions": "The barrier for holes is the channel's valence edge less the insulator's, and that for electrons is the insulator's conduction edge less the channel's. By our own rule, the glass's valence edge passes over one filled level for every 20 anions, which in oxides usually puts it 0.2 to 0.7 eV under the highest, and with nitrogen can put it further. Its conduction edge passes over up to as many empty levels that are spread over fewer than ten atoms.", "run_times": ["r²SCAN and HSE06 on the channel in our DFT code, 2 runs (3 to 12 atoms): 22 to 28 s each on 16 vCPUs (AMD EPYC, Intel Xeon).", "melt, quench and vibrations of the glass with PET-MAD, 6 runs (102 atoms): 2,022 to 2,582 s each on 4 vCPUs (AMD EPYC).", "r²SCAN relaxation of the glass in our DFT code, 6 runs (102 atoms): 144 to 319 s each on 16 vCPUs (AMD EPYC, Intel Xeon).", "levels of the glass in our DFT code, once with HSE06 and twice with dielectric-dependent PBE0, 6 runs (102 atoms): 202 to 369 s each on 16 vCPUs (AMD EPYC).", "melt and quench of the film with PET-MAD, 16 runs (125 atoms): 2,022 to 3,255 s each on 4 vCPUs (AMD EPYC).", "relaxation of the sheet on the film with PET-MAD and D3, 16 runs (161 atoms): 455 to 691 s each on 4 vCPUs (AMD EPYC).", "r²SCAN+rVV10 relaxation of the stack in our DFT code, 16 runs (161 atoms): 67 to 342 s each on 16 vCPUs (AMD EPYC, Intel Xeon)."]}